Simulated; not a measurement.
{"formula": "LaSe2F", "space_group": "C2/m", "property": "effective masses", "method": {"name": "r²SCAN without spin–orbit coupling or phonons, as the bare bands' conductivity masses, averaged over each edge's carriers at 300 K", "program": "The DFT code and BoltzTraP2 26.3.1"}, "notes": ["A carrier's mass is the harmonic mean over directions.", "The distance to the next band is the least at one k-point, among the states within 0.1 eV of the edge.", "Coordinates of k are in the reciprocal axes of the conventional cell."], "caution": "Some of these results are doubtful; see the notes after them.", "values": {"electron_mass_mₑ": 0.36, "electron_masses_by_direction_mₑ": {"at 15° from a": 0.21, "at 15° from the normal to the ab plane": 0.47, "along b": 0.65}, "electron_density_of_states_mass_mₑ": 0.38, "effective_density_of_conduction_states_at_300_K_per_cm3": 5.8e+18, "conduction_bottom_at": "zone-boundary point k = (1, 0, 0)", "distance_to_the_next_conduction_band_eV": 0.89, "hole_mass_mₑ": 0.75, "hole_masses_by_direction_mₑ": {"along b": 0.42, "at 13° from the normal to the ab plane": 0.69, "at 13° from a": 5.7}, "hole_density_of_states_mass_mₑ": 1.6, "effective_density_of_valence_states_at_300_K_per_cm3": 5.2e+19, "valence_top_at": "near k = (0.33, 0, −0.12)", "distance_to_the_next_valence_band_eV": 0.64}, "structure": {"cell": {"a": 10.972, "b": 4.119, "c": 9.624, "beta": 122.45}, "sites": [["La", "4i", 0.1225, 0, 0.2827], ["Se", "4i", 0.3825, 0, 0.9796], ["Se", "4i", 0.4422, 0, 0.353], ["F", "4i", 0.2506, 0, 0.582]], "relaxed_in": "r²SCAN", "starting_structure": "a calculated one from the Alexandria database"}, "ground_state": {"method": "r²SCAN", "program": "dft", "energy_above_hull_meV_per_atom": 74, "magnetic_order": "none"}, "notes_on_the_results": {"notes": ["The gap of these bands, 0.58 eV, is well under HSE06's with spin–orbit coupling, 1.10, so a light band's mass is probably too light.", "The remaining notes are on the crystal's structure and ground state.", "At its size, the gap in r²SCAN is typically 20 to 40% too narrow, by our tests, and can be under half the real one."], "on_the_method": {"known_error": "These bands' gap is far from HSE06's, which our tests don't cover, and a light band's mass can then be off by a factor of two or more."}}, "run_times": {"this_property": ["r²SCAN single point with band energies, 2 runs (8 atoms, 144 k-points): 19 s (bands at 1 k-point) and 31 s (bands at 94 k-points) on 4 vCPUs (Intel Xeon).", "r²SCAN single point with band energies, 4 runs (8 atoms, 144 k-points): from 14 s (bands at 297 k-points) to 22 s (bands at 320 k-points) on 16 vCPUs (Intel Xeon), summing to 64 s.", "BoltzTraP2, band interpolation and Boltzmann transport (8 atoms, 2 bands, 605 irreducible k-points): 6 s on 4 vCPUs (AMD EPYC).", "Together these used 21 vCPU-minutes."]}}